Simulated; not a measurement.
{"formula": "Rb2Au2ThSe4", "space_group": "C2/m", "property": "electric field gradients and quadrupole couplings", "method": {"name": "r²SCAN+rVV10", "program": "dft", "known_error": "These runs use's own PAW data, which differ from the ground state's."}, "notes": ["The gradients are for atoms at rest. Vzz is the tensor's principal value of largest size. A coupling is the size of eQVzz/h, for the isotope's tabulated quadrupole moment Q (Stone, IAEA, INDC(NDS)-0833, 2021). A site's number counts its element's sites in the structure's order.", "Spin–orbit coupling is left out, which can move the gradients at and beside Au and Th. In our tests it moved some heavy elements' by next to nothing, and Bi's in Bi₂Se₃ by over half.", "We haven't compared a gradient at Th with measurement, so the known error doesn't cover it."], "caution": "The crystal's structure or ground state is in some doubt; see the notes after the results.", "values": {"sites": {"Rb": {"Vzz_1e21_V_per_m2": -1.97, "asymmetry": 0.07, "isotope": "87Rb", "quadrupole_coupling_size_MHz": 6.35, "highest_NQR_line_MHz": 3.18}, "Au": {"Vzz_1e21_V_per_m2": 19.4, "asymmetry": 0.09, "Vzz_axis": "at 67° to its shortest bond (to Se)", "isotope": "197Au", "quadrupole_coupling_size_MHz": 256, "highest_NQR_line_MHz": 128}, "Th": {"Vzz_1e21_V_per_m2": 17.3, "asymmetry": 0.59, "isotope": "229Th", "quadrupole_coupling_size_MHz": 1298, "highest_NQR_line_MHz": 368}, "Se1": {"Vzz_1e21_V_per_m2": -18.4, "asymmetry": 0.04}, "Se2": {"Vzz_1e21_V_per_m2": 18.7, "asymmetry": 0.15}}}, "structure": {"cell": {"a": 15.439, "b": 4.275, "c": 8.15, "beta": 109.26}, "sites": [["Rb", "4i", 0.1356, 0, 0.577], ["Au", "4i", 0.3302, 0, 1.0019], ["Th", "2a", 0, 0, 0], ["Se", "4i", 0.1975, 0, 0.1969], ["Se", "4i", 0.4887, 0, 0.2449]], "relaxed_in": "r²SCAN+rVV10", "starting_structure": "a calculated one from the Alexandria database"}, "ground_state": {"method": "r²SCAN+rVV10", "program": "dft", "energy_above_hull_meV_per_atom": 53, "magnetic_order": "none"}, "notes_on_the_results": {"notes": ["By Löwdin's projections in the DFT code, Au's d orbitals hold 9.75 electrons, and dxy + dx²−y² − (dxz + dyz)/2 − dz² is 0.00, with z along the axis of Vzz. These counts move charge from anions to cations, so they compare only between sites with like neighbours, and to about 0.03 electron. A positive imbalance makes Vzz more positive, but uneven p orbitals, which aren't counted, often outweigh it.", "The gradient at Au is less sure than the known error says. Those of linear gold(I) were 11 to 38% too small, and those of square-planar gold(III) up to 1.9 mm/s off, most of all where the measured one is near zero.", "The remaining notes are on the crystal's structure and ground state.", "The crystal's relaxation moved far from the starting structure.", "At its size, the gap in r²SCAN+rVV10 is typically 20 to 40% too narrow, by our tests, and can be under half the real one."]}, "run_times": {"this_property": ["r²SCAN+rVV10 single point with electric field gradients (9 atoms, 160 k-points): 42 s on 4 vCPUs (Intel Xeon).", "r²SCAN+rVV10 single point (9 atoms, 160 k-points): 56 s on 4 vCPUs (Intel Xeon).", "Together these used 6.5 vCPU-minutes."]}}